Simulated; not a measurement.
{"formula": "CdZn4Se4S", "space_group": "Imm2", "property": "point defect", "of": {"defect": "S vacancy"}, "method": {"name": "DD-RSH-CAM supercell at one k-point, with the atoms held where r²SCAN left them after a search in PBEsol, and corrected for its size", "program": "VASP 6.6.1, with our DFT code for the band gap and the permittivities, and pydefect 0.10.1 for the correction", "known_error": "Seven anion vacancies' levels were 0.2 eV from measured ones on average."}, "notes": ["Charges from +2 to 0 were calculated, in a supercell of 50 atoms whose images lie 9.9 Å apart. There, at one mean-value k-point, away from Γ, VASP relaxed seven defect structures with PBEsol, and then, with r²SCAN, the best at each charge that the defect held. A relaxation stops, often at its first step in the second functional, once it is predicted to gain under 4 meV more in the first or 8 meV in the second, and that gain is counted. One that runs out of steps may have up to 50 meV left. The size correction (after Kumagai and Oba) uses a static permittivity of 9.5.", "The remaining notes are on the crystal's structure and ground state.", "The gap in r²SCAN is typically 20 to 30% too narrow, by our tests."], "caution": "Some of these results are doubtful; see the notes after them.", "values": {"host_band_gap_eV": 2.91, "stable_charges": [2, 0], "further_charges_may_be_stable": true, "transition_levels": [{"charges": "+2/0", "above_valence_band_eV": 1.31, "below_conduction_band_eV": 1.59}]}, "structure": {"cell": {"a": 4.03, "b": 20.11, "c": 5.722}, "sites": [["Cd", "2a", 0, 0, 0], ["Zn", "4d", 0, 0.203, 0.0213], ["Zn", "4d", 0, 0.4007, 0.0198], ["Se", "4d", 0, 0.105, 0.2758], ["Se", "4d", 0, 0.3016, 0.2743], ["S", "2b", 0, 0.5, 0.2309]], "relaxed_in": "r²SCAN", "starting_structure": "a calculated one from the Materials Project"}, "ground_state": {"method": "r²SCAN", "program": "our DFT code", "energy_above_hull_meV_per_atom": 13, "magnetic_order": "none"}, "notes_on_the_results": {"notes": ["VASP then ran DD-RSH-CAM on three of the defect's structures and on the perfect cell, with the atoms held. Those are the states that were stable in r²SCAN or might become so, and the hybrid hasn't tested any other charge. The valence-band top is the perfect cell's highest level, moved by r²SCAN's step from its k-point to the true top, and the gap of 2.9 eV is DD-RSH-CAM's by our DFT code. DD-RSH-CAM's share of exact exchange falls from 100% at short range to 16% at long range, which is the inverse of the crystal's electronic permittivity, and is half way between at 0.4 Å.", "As the Fermi level rises through the gap, the defect's charge goes from +2 to 0. (+2/0) lies 1.31 eV above the valence-band top and 1.59 eV below the conduction-band bottom. It takes more than one electron at once (negative U), and there the charge +1 lies 0.36 eV higher. No negative state was found to be stable in the gap.", "Counting from the valence-band top, the study from r²SCAN's energies, in HSE06's gap of 2.3 eV, has (+2/0) at 0.89 eV. That puts (+2/0) 1.41 eV below HSE06's conduction-band bottom.", "At a charge of +2, its 2 nearest Zn (at first 2.33 Å away) move about 0.65 Å outwards, and its 2 nearest Cd (at first 2.54 Å away) move about 0.55 Å outwards. At a charge of 0, its 2 nearest Zn (at first 2.33 Å away) move by up to 0.3 Å outwards, and its 2 nearest Cd (at first 2.54 Å away) move about 0.7 Å inwards.", "No run was made at a negative charge, since the search stops where PBEsol shows no level of the defect's own for more electrons, so such a state isn't ruled out."]}, "run_times": {"this_property": ["Our DFT code, r²SCAN DFPT permittivity and Born charges with their ground state (10 atoms, 60 k-points, 405-point k-mesh for the density and further k-points of its own for the field's response): 77 s on 16 vCPUs (AMD EPYC).", "Our DFT code, RPA@r²SCAN dielectric matrix at one q-point with its ground state (10 atoms, 9 k-points, 967 empty bands, 150 eV screening cutoff): 58 s on 16 vCPUs (AMD EPYC).", "Our DFT code, DD-RSH-CAM single point (10 atoms, 48 k-points): 68 s on 16 vCPUs (AMD EPYC).", "Our DFT code, r²SCAN single point (10 atoms, 40 k-points): 6 s on 4 vCPUs (AMD EPYC 9R45).", "Our DFT code, HSE06 single point (10 atoms, 48 k-points): 54 s on 16 vCPUs (Intel Xeon).", "Our DFT code, r²SCAN single point with band energies (10 atoms, 100 k-points, bands at 4 k-points): 33 s on 4 vCPUs (Intel Xeon Platinum 8259CL).", "Our DFT code, r²SCAN DFPT Γ-point phonons, permittivity and Born charges with their ground state (10 atoms, 60 k-points, 405-point k-mesh for the density and further k-points of its own for the field's response): 6.5 min on 4 vCPUs (Intel Xeon 6975P-C).", "pydefect, finite-size charge corrections, 8 runs: 2 to 3 s each on 4 vCPUs (AMD EPYC), summing to 18 s.", "Its runs, timed or not, include those on the perfect crystal, and the semilocal search for the defect's structures."]}}